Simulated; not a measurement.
{"formula": "Fe2PoCl8", "space_group": "C2/m", "property": "relaxed structure and formation energy", "method": {"name": "r²SCAN+U+rVV10 (U = 2.5 eV on Fe)", "program": "our DFT code", "known_error": "On oxides and halides with a U in our tests, it missed measured formation enthalpies by 0.03 eV per atom and volumes by 2% on average."}, "notes": ["DFT took every step of the relaxation. No distortion of lower symmetry was looked for, except any that an order of spins or orbitals brings, so the crystal may be unstable against one.", "The values with spin–orbit coupling rest on a further run, with no atom moved and the spins started along c. All the others leave it out. In our tests on six compounds, our DFT code and VASP differed by 0.01 eV per atom on average in the coupling's effect on the formation energy.", "The hull is built from a list of measured and predicted phases of these elements, in the same method. Most of those were relaxed by a learned potential and then loosely by DFT, which in a few left the potential's cell as it was.", "The energies of the metals with a U, and of O₂, F₂ and Cl₂, each have a shift that is fitted to measured formation enthalpies.", "The density takes Po's mass number as 209.", "A label such as Cl1 counts that element's sites, in the structure's order.", "Nearly all the compounds of Po from which the hull is built are copies of like elements' compounds, so a missing competing phase is likelier than usual.", "Polonium has no stable isotope, so this crystal is radioactive.", "Its gap is called direct or indirect in the zone of the magnetic cell, which is twice as large as the crystal's primitive cell and folds its bands.", "Without spin–orbit coupling, the gap in r²SCAN+U+rVV10 of a compound of Pb, Bi or Po can be far wider than the real one, as it is in PbTe and Bi₂Te₃.", "With spin–orbit coupling a gap in r²SCAN+U+rVV10 is usually too narrow, so it needn't be nearer the real one than the gap without.", "r²SCAN+U+rVV10 can choose the wrong magnetic order, or give one to a crystal that really has none."], "caution": "Some of these results are doubtful; see the notes after them.", "values": {"formation_energy_eV_per_atom": -0.918, "energy_above_hull_meV_per_atom": 120, "band_gap_eV": 2.01, "gap_is_direct": false, "least_direct_gap_eV": 2.09, "density_g_per_cm3": 3.38, "volume_Å3_per_atom": 27.01, "magnetic_order": "antiferromagnetic", "kind_of_order_is_decided_in_this_method": true, "net_moment_μB_per_formula_unit": 0.0, "formation_energy_with_spin_orbit_eV_per_atom": -0.872, "band_gap_with_spin_orbit_eV": 1.11, "dimensions_of_bonding": 1, "is_polar": false, "nearest_neighbours_Å": {"Fe–Cl": 2.19, "Po–Cl": 2.62}, "neighbours": {"Fe": "4 Cl (1 at 2.19, 1 at 2.34 and 2 at 2.42 Å) [FeCl₄ tetrahedron, uneven bonds, angles 91 to 114°]", "Po": "6 Cl (4 at 2.62 and 2 at 2.64 Å) [PoCl₆ octahedron, angles 83 to 97°]", "Cl1": "1 Fe at 2.34 Å and 1 Po at 2.64 Å (Fe–Cl–Po 122°)", "Cl2": "1 Fe at 2.19 Å", "Cl3": "1 Fe at 2.42 Å and 1 Po at 2.62 Å (Fe–Cl–Po 91°)"}, "shortest_distances_of_other_pairs_Å": {"Fe–Po": 3.58}, "lowest_mixture_of_other_formulas": [{"formula": "FeCl2", "space_group": "C2/m", "share_of_atoms": 0.545, "formation_energy_eV_per_atom": -1.217, "structure_is_from": "the Materials Project"}, {"formula": "PoCl4", "space_group": "C2/c", "share_of_atoms": 0.455, "formation_energy_eV_per_atom": -0.824, "structure_is_by_analogy": true}], "energy_above_that_mixture_meV_per_atom": 120}, "structure": {"cell": {"a": 13.237, "b": 7.198, "c": 6.238, "beta": 91.51}, "sites": [["Fe", "4i", 0.1842, 0, 0.5892], ["Po", "2a", 0, 0, 0], ["Cl", "4i", 0.1748, 0, 0.2144], ["Cl", "4i", 0.34, 0, 0.7143], ["Cl", "8j", 0.0799, 0.2405, 0.7391]], "relaxed_in": "r²SCAN+U+rVV10 (U = 2.5 eV on Fe)", "before_relaxation": {"source": "a guess, made by putting other elements into another crystal's structure, with its cell estimated from like compounds, by learned potentials and a fit to DFT's volumes", "space_group": "C2/m", "cell": {"a": 12.416, "b": 8.662, "c": 6.381, "beta": 99.98}, "sites": [["Fe", "4i", 0.1956, 0, 0.6556], ["Po", "2a", 0, 0, 0], ["Cl", "4i", 0.181, 0, 0.3172], ["Cl", "4i", 0.3546, 0, 0.7856], ["Cl", "8j", 0.1131, 0.1923, 0.763]]}}, "notes_on_the_results": {"notes": ["The lowest orders that were compared lie within 1 meV per magnetic atom of each other, so in this method the crystal would order only below about 10 K, if at all, unless other pairs of spins couple more strongly.", "The crystal's relaxation moved far from the starting structure.", "Through its 4 Cl, Fe shares an edge with 1 Po, and a corner with 1 Po. Through its 6 Cl, Po shares edges with 2 Fe, and corners with 2 Fe.", "The strongest bonds, judged by their lengths, form chains, and the shortest contact between those is Cl–Cl at 3.57 Å.", "The formation energy is relative to Fe's fitted energy, simple cubic Po and Cl₂'s fitted energy.", "Occupations of the d shells' natural orbitals, out of 1 for each spin, with U = 2.5 eV on Fe: Fe, majority 1.00 × 3, 0.99 × 2 and minority 0.98, 0.12, 0.10, 0.08, 0.04.", "The electrons with a U may settle in several states, and this is the lowest that a search found in this cell."]}, "run_times": {"relaxation_and_ground_state": ["Our DFT code, r²SCAN+U+rVV10 single point, 9 runs (11 atoms): from 46 s (36 k-points, light settings) to 2.4 min (30 k-points, spin-polarised) on 4 vCPUs (Intel Xeon), summing to 11 min.", "Our DFT code, r²SCAN+U+rVV10 single point, 18 runs (spin-polarised, light settings): from 15 s (22 atoms, 45 k-points) to 2.4 min (22 atoms, 48 k-points) on 16 vCPUs, summing to 13 min.", "Our DFT code, r²SCAN+U+rVV10 search for the lowest filling of the orbitals, 2 runs (9 k-points, spin-polarised, light settings): 67 s (11 atoms) and 72 s (22 atoms) on 4 vCPUs (Intel Xeon).", "Our DFT code, r²SCAN+U+rVV10 relaxation, stopped by an error, 2 runs (spin-polarised): 4.5 min (11 atoms, 60 k-points, 30 steps) and 24 min (22 atoms, 30 k-points, 31 steps) on 16 vCPUs.", "Our DFT code, r²SCAN+U+rVV10 relaxation, 5 runs (spin-polarised): from 47 s (11 atoms, 72 k-points, 2 steps) to 3.7 min (22 atoms, 36 k-points, 4 steps) on 16 vCPUs (Intel Xeon), summing to 11 min.", "Our DFT code, r²SCAN+U+rVV10 single point with band energies, 3 runs (22 atoms, spin-polarised): from 22 s (16 k-points, bands at 12 k-points) to 2.1 min (72 k-points, bands at 28 k-points) on 16 vCPUs, summing to 4.4 min.", "Our DFT code, r²SCAN+U+rVV10+SOC single point with band energies, 2 runs (22 atoms, 16 k-points): 2.8 min (bands at 12 k-points) and 17 min (with a search for the band edges over many further k-points) on 16 vCPUs (AMD EPYC).", "Together these used 21 vCPU-hours."]}}